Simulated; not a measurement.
{"material": "P6₃/mmc C(0001) on Fm-3m YSb(100)", "family": "joints between two conductors", "design": {"substrate": "YSb", "film": "C P6_3/mmc", "fit": 1}, "method": "One abrupt interface between two stoichiometric slabs in vacuum, at 0 K, with the film strained to the substrate. Indices are on the axes of each space group's standard setting. Each crystal was relaxed beforehand in r²SCAN+rVV10 in VASP. The learned potential PET-MAD ranked its faces and endings, and with D3 chose the arrangement, and but for magnetic metals and some other magnets set the film's thinning and inner displacements and each slab's far face, which DFT holds as they are. r²SCAN+rVV10 in our DFT code (PAW, 480 eV, dipole correction) relaxed up to 6 Å on each side of the interface, and the same atoms of each slab alone, for up to three pairs of endings. The values are those of the pair with the highest work of separation less the cost of its two cuts, which is the potential's less what the bare slabs gain in DFT.", "check_against_measurements": {"summary": "The works were compared with published values for 30 pairs. The 6 pairs of solid elements, whose values rest on estimated surface energies, were 0.27 J/m² off (root mean square), but the 24 of a metal on a carbide, nitride or boride, mostly measured as liquid drops and then raised by 28% (the median by which the solid metals' calculated surface energies exceed their liquids' measured surface tensions), were 1.3 J/m² too high on average, and their differences hardly beat predicting none (1.15 against 1.26 J/m²). The work functions of 41 faces, nearly all of elements, were 0.31 eV off, and 0.11 eV too low on average. Works between other compounds, and the distance, are unchecked. About a fifth of the library was added after this comparison: most of its magnets, ordered alloys and semimetals, every crystal of over 24 atoms, and those with Pr, Nd or a noble gas.", "properties": {"work of separation": {"bar": "missed, with an error in a change of 1.18 J/m², against a bar of 0.45 and 1.44 for predicting no change", "least_change_taken_as_resolved": "1.45 J/m²"}, "contact potential": {"bar": "missed, with an error in a change of 0.41 eV, against a bar of 0.30 and 0.82 for predicting no change", "least_change_taken_as_resolved": "0.45 eV"}}}, "warnings": ["Nothing tests how far the two crystals would react in time, or whether this interface could be grown. Other faces, endings or oxygen contents can give very different values."], "caution": "Some of these results are doubtful; see the notes after them.", "substrate": {"formula": "YSb", "space_group": "Fm-3m", "lattice_lengths_A": [6.192, 6.192, 6.192], "face": "(100)", "cells_in_the_ending": 1, "outer_planes_before_relaxing": "YSb, YSb at 3.1 Å", "on_the_relaxed_bare_face": "each element's outermost atom lies at a depth of 0.0 Å for Sb and 0.2 Å for Y", "bare_work_function_eV": 4.07}, "film": {"formula": "C", "space_group": "P6_3/mmc", "lattice_lengths_A": [2.456, 2.456, 6.64], "face": "(0001)", "cells_in_the_ending": 1, "outer_planes_before_relaxing": "C₂, C₂ at 3.3 Å", "note": "The lattice lengths are the unstrained crystal's, and the bare levels the strained film's.", "bare_work_function_eV": 4.21}, "fit": "15 cells of C(0001) on 4 of YSb(100), with [25-70] along [011], in 76.7 Å² and 152 atoms; the film is strained by +0.9% and −2.9% in the plane and +0.2% along its normal", "values": {"work_of_separation_J_per_m2": 0.32, "shortest_distance_across_A": 3.82, "contact_potential_eV": 0.14}, "standard_errors": {}, "definitions": {"work_of_separation_J_per_m2": "The energy to part the interface into two relaxed slabs, with the film still strained.", "shortest_distance_across_A": "The shortest distance between an atom of the substrate and one of the film.", "contact_potential_eV": "The film's work function less the substrate's, on the bare faces that join."}, "search": ["the learned potential PET-MAD, with D3's dispersion, relaxed 32 placings, and has a work of separation of 0.18 J/m² for this one", "YSb ends, before relaxing and in one cell of its face, in YSb, YSb at 3.1 Å", "C ends, before relaxing and in one cell of its face, in C₂, C₂ at 3.3 Å"], "other_endings": [], "bonding": "shortest distance across 3.82 Å (C–Sb, the film's atom first); contacts within 1.17 times their covalent radii and 0.7 Å of both atoms' shortest: none", "structure": {"cell_A": [[8.757, 0.0, 0.0], [0.0, 8.757, 0.0], [0.0, 0.0, 38.4]], "symbols": "Y Sb Y Sb Y Sb Y Sb Y Sb Y Sb Y Sb Y Sb Y Sb Y Sb Y Sb Y Sb Y Sb Y Sb Y Sb Y Sb C C C C C C C C C C C C C C C C C C C C C C C C C C C C C C C C C C C C C C C C C C C C C C C C C C C C C C C C C C C C C C C C C C C C C C C C C C C C C C C C C C C C C C C C C C C C C C C C C C C C C C C C C C C C C C C C C C C C C C C C", "substrate_atoms": 32, "positions_from_the_learned_potential_A": [[2.19, 2.2, 7.33], [8.75, 0.01, 7.08], [0.0, 0.01, 10.24], [2.19, 2.2, 10.32], [2.19, 2.19, 13.43], [0.0, 8.76, 13.3], [0.01, 8.75, 16.29], [2.2, 2.17, 16.59], [2.19, 6.58, 7.33], [8.75, 4.39, 7.08], [0.0, 4.38, 10.24], [2.19, 6.57, 10.32], [2.19, 6.57, 13.43], [0.0, 4.38, 13.3], [0.01, 4.36, 16.29], [2.19, 6.56, 16.59], [6.56, 2.2, 7.33], [4.38, 0.01, 7.08], [4.38, 0.01, 10.24], [6.57, 2.2, 10.32], [6.57, 2.19, 13.43], [4.38, 8.75, 13.29], [4.39, 8.74, 16.28], [6.57, 2.18, 16.58], [6.56, 6.58, 7.33], [4.38, 4.39, 7.08], [4.38, 4.38, 10.24], [6.57, 6.57, 10.32], [6.57, 6.56, 13.43], [4.38, 4.38, 13.29], [4.38, 4.36, 16.28], [6.57, 6.55, 16.59], [1.69, 5.99, 31.32], [1.29, 4.64, 31.32], [1.77, 5.97, 27.77], [0.41, 5.57, 27.77], [1.68, 6.01, 24.31], [1.29, 4.66, 24.31], [1.69, 5.99, 20.88], [0.34, 5.59, 20.88], [2.27, 3.66, 31.32], [1.88, 2.3, 31.32], [2.35, 3.63, 27.77], [0.99, 3.24, 27.77], [2.26, 3.68, 24.31], [1.87, 2.32, 24.31], [2.28, 3.65, 20.86], [0.93, 3.25, 20.86], [2.86, 1.32, 31.32], [2.46, 8.72, 31.32], [2.93, 1.3, 27.77], [1.58, 0.9, 27.77], [2.85, 1.34, 24.31], [2.45, 8.74, 24.31], [2.87, 1.31, 20.87], [1.51, 0.92, 20.86], [8.11, 6.58, 31.32], [7.72, 5.22, 31.32], [8.19, 6.55, 27.77], [6.83, 6.15, 27.77], [8.1, 6.6, 24.31], [7.71, 5.24, 24.31], [8.12, 6.57, 20.89], [6.77, 6.17, 20.88], [8.7, 4.24, 31.32], [8.3, 2.89, 31.32], [0.01, 4.21, 27.77], [7.42, 3.82, 27.77], [8.69, 4.26, 24.31], [8.29, 2.9, 24.31], [8.7, 4.23, 20.88], [7.34, 3.84, 20.88], [0.52, 1.91, 31.32], [0.13, 0.55, 31.32], [0.6, 1.88, 27.77], [8.0, 1.48, 27.77], [0.51, 1.93, 24.31], [0.12, 0.57, 24.31], [0.53, 1.9, 20.85], [7.93, 1.5, 20.86], [1.11, 8.33, 31.32], [0.71, 6.97, 31.32], [1.18, 8.3, 27.77], [8.58, 7.91, 27.77], [1.1, 8.34, 24.31], [0.7, 6.99, 24.3], [1.12, 8.32, 20.88], [8.52, 7.92, 20.89], [5.78, 7.16, 31.32], [5.38, 5.8, 31.32], [5.85, 7.13, 27.77], [4.5, 6.74, 27.77], [5.77, 7.18, 24.31], [5.37, 5.82, 24.31], [5.78, 7.15, 20.88], [4.43, 6.76, 20.87], [6.36, 4.83, 31.32], [5.97, 3.47, 31.32], [6.44, 4.8, 27.77], [5.08, 4.4, 27.77], [6.35, 4.85, 24.31], [5.96, 3.49, 24.31], [6.37, 4.82, 20.88], [5.01, 4.43, 20.89], [6.94, 2.49, 31.32], [6.55, 1.13, 31.32], [7.02, 2.46, 27.77], [5.66, 2.07, 27.77], [6.94, 2.51, 24.31], [6.54, 1.15, 24.31], [6.95, 2.48, 20.87], [5.59, 2.09, 20.88], [7.53, 0.15, 31.32], [7.13, 7.56, 31.32], [7.6, 0.13, 27.77], [6.25, 8.49, 27.77], [7.52, 0.17, 24.31], [7.13, 7.58, 24.31], [7.54, 0.14, 20.87], [6.18, 8.51, 20.87], [4.03, 5.41, 31.32], [3.63, 4.05, 31.32], [4.1, 5.38, 27.77], [2.74, 4.99, 27.77], [4.02, 5.43, 24.31], [3.62, 4.07, 24.31], [4.03, 5.4, 20.88], [2.67, 5.01, 20.87], [4.61, 3.07, 31.32], [4.21, 1.72, 31.32], [4.68, 3.05, 27.77], [3.33, 2.65, 27.77], [4.6, 3.09, 24.31], [4.21, 1.74, 24.31], [4.62, 3.07, 20.88], [3.26, 2.67, 20.86], [5.19, 0.74, 31.32], [4.8, 8.14, 31.32], [5.27, 0.71, 27.77], [3.91, 0.32, 27.77], [5.19, 0.76, 24.31], [4.79, 8.16, 24.31], [5.2, 0.73, 20.88], [3.84, 0.33, 20.89], [3.44, 7.74, 31.32], [3.05, 6.39, 31.32], [3.52, 7.72, 27.77], [2.16, 7.32, 27.77], [3.43, 7.77, 24.31], [3.04, 6.41, 24.31], [3.45, 7.74, 20.87], [2.1, 7.34, 20.88]], "relaxed_positions_A": [[2.19, 2.2, 7.33], [8.75, 0.01, 7.08], [0.0, 0.01, 10.24], [2.19, 2.2, 10.32], [2.19, 2.2, 13.44], [-0.0, 8.76, 13.35], [-0.0, 8.76, 16.38], [2.19, 2.19, 16.6], [2.19, 6.58, 7.33], [8.75, 4.39, 7.08], [0.0, 4.38, 10.24], [2.19, 6.57, 10.32], [2.19, 6.57, 13.44], [-0.0, 4.39, 13.35], [0.0, 4.38, 16.38], [2.19, 6.57, 16.6], [6.56, 2.2, 7.33], [4.38, 0.01, 7.08], [4.38, 0.01, 10.24], [6.57, 2.2, 10.32], [6.57, 2.2, 13.44], [4.38, 8.76, 13.35], [4.38, 8.76, 16.38], [6.57, 2.2, 16.6], [6.56, 6.58, 7.33], [4.38, 4.39, 7.08], [4.38, 4.38, 10.24], [6.57, 6.57, 10.32], [6.57, 6.57, 13.44], [4.38, 4.38, 13.35], [4.38, 4.39, 16.38], [6.57, 6.57, 16.6], [1.6, 6.1, 30.57], [1.2, 4.74, 30.57], [1.68, 6.07, 27.02], [0.32, 5.67, 27.02], [1.77, 5.97, 23.73], [1.38, 4.61, 23.73], [1.63, 6.06, 20.41], [0.27, 5.66, 20.4], [2.18, 3.76, 30.57], [1.79, 2.4, 30.57], [2.26, 3.73, 27.02], [0.9, 3.34, 27.02], [2.36, 3.63, 23.73], [1.96, 2.28, 23.73], [2.21, 3.73, 20.41], [0.86, 3.33, 20.4], [2.77, 1.43, 30.57], [2.37, 8.83, 30.57], [2.84, 1.4, 27.02], [1.49, 1.0, 27.02], [2.94, 1.3, 23.73], [2.54, 8.7, 23.73], [2.79, 1.39, 20.41], [1.44, 0.99, 20.41], [8.02, 6.68, 30.57], [7.63, 5.32, 30.57], [8.1, 6.65, 27.02], [6.74, 6.26, 27.02], [8.19, 6.55, 23.73], [7.8, 5.19, 23.72], [8.05, 6.65, 20.4], [6.7, 6.24, 20.4], [8.61, 4.34, 30.57], [8.21, 2.99, 30.57], [-0.08, 4.32, 27.02], [7.32, 3.92, 27.02], [8.78, 4.21, 23.73], [8.38, 2.86, 23.73], [8.63, 4.31, 20.39], [7.28, 3.91, 20.4], [0.43, 2.01, 30.57], [0.04, 0.65, 30.57], [0.51, 1.98, 27.02], [7.91, 1.59, 27.02], [0.61, 1.88, 23.73], [0.21, 0.52, 23.73], [0.46, 1.97, 20.41], [7.86, 1.58, 20.4], [1.02, 8.43, 30.57], [0.62, 7.08, 30.57], [1.09, 8.4, 27.02], [8.49, 8.01, 27.02], [1.19, 8.3, 23.73], [0.79, 6.95, 23.73], [1.05, 8.39, 20.4], [8.45, 8.0, 20.39], [5.69, 7.26, 30.57], [5.29, 5.91, 30.57], [5.76, 7.24, 27.02], [4.41, 6.84, 27.02], [5.86, 7.13, 23.73], [5.46, 5.78, 23.73], [5.72, 7.23, 20.4], [4.36, 6.83, 20.4], [6.27, 4.93, 30.57], [5.88, 3.57, 30.57], [6.35, 4.9, 27.02], [4.99, 4.51, 27.02], [6.44, 4.8, 23.73], [6.05, 3.44, 23.73], [6.3, 4.89, 20.4], [4.94, 4.49, 20.39], [6.85, 2.59, 30.57], [6.46, 1.24, 30.57], [6.93, 2.57, 27.02], [5.57, 2.17, 27.02], [7.03, 2.46, 23.73], [6.63, 1.11, 23.73], [6.88, 2.56, 20.41], [5.53, 2.16, 20.41], [7.44, 0.26, 30.57], [7.04, 7.66, 30.57], [7.51, 0.23, 27.02], [6.16, 8.59, 27.02], [7.61, 0.12, 23.73], [7.21, 7.53, 23.73], [7.47, 0.22, 20.4], [6.11, 8.58, 20.4], [3.93, 5.51, 30.57], [3.54, 4.16, 30.57], [4.01, 5.49, 27.02], [2.65, 5.09, 27.02], [4.11, 5.38, 23.73], [3.71, 4.03, 23.73], [3.96, 5.48, 20.4], [2.61, 5.08, 20.4], [4.52, 3.18, 30.57], [4.12, 1.82, 30.57], [4.59, 3.15, 27.02], [3.24, 2.75, 27.02], [4.7, 3.05, 23.73], [4.3, 1.69, 23.73], [4.54, 3.14, 20.4], [3.19, 2.74, 20.41], [5.1, 0.84, 30.57], [4.71, 8.24, 30.57], [5.18, 0.81, 27.02], [3.82, 0.42, 27.02], [5.28, 0.71, 23.73], [4.88, 8.11, 23.73], [5.13, 0.81, 20.4], [3.78, 0.41, 20.4], [3.35, 7.85, 30.57], [2.96, 6.49, 30.57], [3.43, 7.82, 27.02], [2.07, 7.43, 27.02], [3.52, 7.72, 23.73], [3.13, 6.36, 23.73], [3.38, 7.81, 20.4], [2.03, 7.41, 20.41]], "largest_force_eV_per_A": 0.169}, "notes_on_the_results": {"warnings": ["YSb has few states at its Fermi level, which its faces, strain or doping can therefore move, and it's calculated without spin–orbit coupling.", "C has few states at its Fermi level, which its faces, strain or doping can therefore move, and it's calculated without spin–orbit coupling."]}, "run_times": ["structure search with the learned potential PET-MAD and D3 (152 atoms): 774 s on 16 vCPUs (AMD EPYC).", "r²SCAN+rVV10 relaxation of a slab in our DFT code, 4 runs (32 to 152 atoms): 23 to 784 s each on 16 vCPUs (AMD EPYC, Intel Xeon).", "r²SCAN+rVV10 single point of a slab in our DFT code (152 atoms): 310 s on 60 vCPUs (Intel Xeon).", "r²SCAN+rVV10 single point of a slab in our DFT code, 2 runs (32 to 120 atoms): 59 to 251 s each on 16 vCPUs (AMD EPYC)."]}